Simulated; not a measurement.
{"formula": "Ge7Si9", "space_group": "Pm", "property": "lattice thermal conductivity", "of": {"temperature_K": 300}, "method": {"name": "the phonons' Boltzmann equation with three-phonon, four-phonon and isotope scattering, and wave-like tunnelling between branches, on forces from r²SCAN", "program": "The DFT code, phono3py 4.13 and FourPhonon 1.3, with our own scripts for the force constants", "known_error": "In our test of r²SCAN near 300 K on 44 crystals that are bonded in three dimensions, it lay typically 13% above single crystals' measured values and 50% above polycrystals', and one in ten was off by a factor of 2."}, "notes": ["Ge and Si are ordered here on sites with like surroundings, over which a real sample may mix them at random. The conductivity is the ordered model's. Scattering by disorder is left out, so the disordered alloy's may be several times lower, above all where it mixes unlike masses.", "The conductivity is a mean over directions, for the perfect lattice as it is at 0 K, whether or not that survives to this temperature.", "The force constants were fitted to the forces in 142 randomly displaced supercells, with Born charges found by perturbation theory with r²SCAN.", "The strongest bonds set the cubic forces' share, which says little of a loosely held atom.", "The carriers' medians are weighted by the heat that each mode carries, and that of the free path needn't be the product of the other two. These medians follow whichever modes still carry the heat, so more scattering can raise them.", "Branches are counted from the lowest at each wavevector.", "The phonons' mesh has 165 wavevectors, and a listed mode's share of the heat is that of all its equivalent wavevectors together. The modes nearest Γ also stand for the longer waves that the mesh misses, so their shares, and those of the lowest frequencies, depend on the mesh.", "The grains' walls are taken to scatter every phonon. The values by axis within one grain include tunnelling.", "This cell is nearly made up of copies of a smaller one, whose branches it folds together, so tunnelling's share isn't settled. In our test, on structures that a learned potential relaxed and with its forces, practically pure MgO, Si and AlN in cells of 16 to 64 atoms got 11 to 25% less conductivity than in their own cells, and up to 22% of it counted as tunnelling, against under 1%.", "An element's sites are numbered in the order in which the structure lists them.", "Wavevectors q are in the reciprocal axes of the conventional cell."], "caution": "Some of these results are doubtful; see the notes after them.", "structure": {"cell": {"a": 11.069, "b": 3.915, "c": 15.656, "beta": 90}, "sites": [["Ge", "1a", 0, 0, 0], ["Ge", "1a", 0.0033, 0, 0.4967], ["Ge", "1a", 0.0076, 0, 0.2487], ["Ge", "1a", 0.1261, 0, 0.6267], ["Ge", "1a", 0.1308, 0, 0.8733], ["Ge", "1a", 0.4998, 0, 0.4986], ["Ge", "1a", 0.6266, 0, 0.6267], ["Ge", "1a", 0.6306, 0, 0.3724], ["Ge", "1b", 0.253, 0.5, 0.1226], ["Ge", "1b", 0.2568, 0.5, 0.6262], ["Ge", "1b", 0.3813, 0.5, 0.2502], ["Ge", "1b", 0.3837, 0.5, 0.9964], ["Ge", "1b", 0.7574, 0.5, 0.625], ["Ge", "1b", 0.8768, 0.5, 0.2483], ["Si", "1a", 0.1286, 0, 0.1228], ["Si", "1a", 0.1329, 0, 0.3737], ["Si", "1a", 0.5038, 0, 0.7532], ["Si", "1a", 0.5066, 0, 0.2467], ["Si", "1a", 0.5094, 0, 0.9981], ["Si", "1a", 0.6292, 0, 0.123], ["Si", "1a", 0.6314, 0, 0.8745], ["Si", "1a", 1.0005, 0, 0.7511], ["Si", "1b", 0.2536, 0.5, 0.3751], ["Si", "1b", 0.2565, 0.5, 0.8725], ["Si", "1b", 0.3753, 0.5, 0.4983], ["Si", "1b", 0.3824, 0.5, 0.7516], ["Si", "1b", 0.751, 0.5, 0.1225], ["Si", "1b", 0.7534, 0.5, 0.874], ["Si", "1b", 0.7551, 0.5, 0.3749], ["Si", "1b", 0.8739, 0.5, 0.9989], ["Si", "1b", 0.8781, 0.5, 0.4972], ["Si", "1b", 0.8799, 0.5, 0.7521]], "relaxed_in": "r²SCAN", "starting_structure": "a calculated one from the Open Quantum Materials Database"}, "values": {"conductivity_W_per_m_K": 37, "conductivity_by_axis_W_per_m_K": {"a": 28, "b": 48, "c": 33}, "isotopically_pure_conductivity_W_per_m_K": 40, "conductivity_in_100_nm_grains_W_per_m_K": 8.7, "conductivity_by_axis_within_one_100_nm_grain_W_per_m_K": {"a": 5.2, "b": 16, "c": 5.3}, "frequency_below_which_heat_is_carried_in_100_nm_grains_cm-1": {"50%": 90, "90%": 188}, "percent_of_heat_by_the_lowest_three_branches_in_100_nm_grains": 31, "lattice_thermal_diffusivity_mm2_per_s": 22, "isochoric_heat_capacity_MJ_per_m3_K": 1.66, "heat_carriers": {"median_free_path_nm": 650, "median_speed_km_per_s": 3.3, "median_lifetime_ps": 170, "percent_of_heat_capacity_that_carries_half_the_heat": 0.46}, "frequency_below_which_heat_is_carried_cm-1": {"50%": 51, "90%": 109}, "percent_of_heat_by_frequency_cm-1": {"0 to 40": 32, "40 to 60": 28, "60 to 80": 22, "80 to 100": 7, "100 to 120": 3, "120 to 140": 2, "140 to 160": 2, "over 160": 5}, "percent_of_heat_by_branch": {"1": 35, "2": 20, "3": 14, "4": 8, "5": 5, "6": 1, "7 to 96": 17}, "modes_that_carry_the_most_heat": [{"branch": 1, "at": "q = (0, 0, 1/3)", "equivalent_wavevectors": 2, "frequency_cm-1": 24, "speed_km_per_s": 3.3, "lifetime_ps": 1300, "percent_of_heat": 5.8}, {"branch": 1, "at": "q = (0, 1/11, 0)", "equivalent_wavevectors": 2, "frequency_cm-1": 26, "speed_km_per_s": 3.3, "lifetime_ps": 1000, "percent_of_heat": 4.7}, {"branch": 3, "at": "q = (1/5, 0, 0)", "equivalent_wavevectors": 2, "frequency_cm-1": 38, "speed_km_per_s": 6.2, "lifetime_ps": 380, "percent_of_heat": 4.3}, {"branch": 4, "at": "q = (0, 0, 1/3)", "equivalent_wavevectors": 2, "frequency_cm-1": 48, "speed_km_per_s": 6.4, "lifetime_ps": 180, "percent_of_heat": 3.0}, {"branch": 1, "at": "q = (1/5, 1/11, −1/3)", "equivalent_wavevectors": 4, "frequency_cm-1": 43, "speed_km_per_s": 3.6, "lifetime_ps": 360, "percent_of_heat": 2.8}, {"branch": 1, "at": "q = (1/5, 1/11, 0)", "equivalent_wavevectors": 4, "frequency_cm-1": 34, "speed_km_per_s": 3.3, "lifetime_ps": 380, "percent_of_heat": 2.8}, {"branch": 1, "at": "q = (1/5, 1/11, 1/3)", "equivalent_wavevectors": 4, "frequency_cm-1": 43, "speed_km_per_s": 3.6, "lifetime_ps": 350, "percent_of_heat": 2.8}, {"branch": 3, "at": "q = (0, 1/11, 0)", "equivalent_wavevectors": 2, "frequency_cm-1": 52, "speed_km_per_s": 6.2, "lifetime_ps": 150, "percent_of_heat": 2.5}], "heat_capacity_weighted_anharmonic_linewidth_percent_of_frequency": 0.34, "cubic_forces_at_classical_thermal_displacements_percent_of_harmonic": 14, "four_phonon_percent_of_heat_carrying_phonons_scattering": 5, "tunnelling_percent_of_conductivity": null}, "ground_state": {"method": "r²SCAN", "program": "dft", "energy_above_hull_meV_per_atom": 9, "magnetic_order": "none"}, "notes_on_the_results": {"notes": ["Those differ slightly, which adds to the error of any difference between the runs, and can by itself fail a check.", "The conductivity would be 5% higher without four-phonon scattering, and unchanged in the relaxation-time approximation.", "Our own correction for the longest sound waves, which phono3py's mesh samples poorly, gives 20% of the conductivity.", "By the fitted force constants, the lowest optical mode at Γ is 62 cm⁻¹, moving the atoms mostly along b, with 87% of its kinetic energy on Ge (11% on Ge3 and 11% on Ge7) and 13% on Si; and the lowest mode of the waves that double the cell, at q = (0, 0, 1/2), is 35 cm⁻¹, moving the atoms mostly along b, with 76% of its kinetic energy on Ge and 24% on Si. Under 40 cm⁻¹ the fit can be off by tens of cm⁻¹, and can hide a weak instability. A mode can be low because its atoms are heavy, so these shares needn't show which atom is held most loosely.", "A separate calculation of its harmonic spectrum, by frozen waves, found no imaginary mode at its own wavevectors.", "The remaining notes are on the crystal's structure and ground state.", "At its size, the gap in r²SCAN is typically 20 to 40% too narrow, by our tests, and can be under half the real one."]}, "run_times": {"this_property": ["Drawing of randomly displaced supercells: 5 s on 4 vCPUs (AMD EPYC).", "r²SCAN single point, 146 runs: from 10 s (96 atoms, 4 k-points) to 2.4 min (160 atoms, 5 k-points) on 16 vCPUs, summing to 57 min.", "r²SCAN DFPT permittivity and Born charges with their ground state (32 atoms, 36 k-points, 144-point k-mesh for the field's response in a reduced basis): 18 min on 16 vCPUs (AMD EPYC).", "r²SCAN DFPT permittivity and Born charges with their ground state (32 atoms, 162 k-points, 384-point k-mesh for the density and further k-points of its own for the field's response): 10 min on 32 vCPUs (Intel Xeon).", "phono3py and FourPhonon, phonon Boltzmann transport with three-phonon scattering and randomly sampled four-phonon processes, after a fit of force constants to given forces (32 atoms, 165 three-phonon q-points): 37 min on 32 vCPUs (AMD EPYC).", "Together these used 45 vCPU-hours."]}}